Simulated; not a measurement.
{"formula": "CuGaO2", "space_group": "P6_3/mmc", "property": "band gap", "method": {"name": "HSE06, without phonons or spin–orbit coupling, but for the values that name the coupling", "program": "dft", "known_error": "In our tests on 80 compounds of Cu or Ag, HSE06 missed the measured gap by 0.35 eV on average, and was usually too narrow."}, "structure": {"cell": {"a": 2.966, "c": 11.432}, "sites": [["Cu", "2c", "1/3", "2/3", 0.25], ["Ga", "2a", 0, 0, 0], ["O", "4f", "1/3", "2/3", 0.0882]], "relaxed_in": "r²SCAN", "starting_structure": "a calculated one from the Alexandria database"}, "values": {"band_gap_eV": 2.45, "gap_type": "indirect", "valence_top_at": "H", "conduction_bottom_at": "Γ", "least_direct_gap_eV": 3.83, "least_direct_gap_at": "Γ", "band_gap_with_spin_orbit_eV": 2.45}, "measured": ["Measured on GaCuO2 (Pna21): band gap 1.47 eV (powder, diffuse reflectance absorption edge).", "Measured on CuGaO2 (phase not stated): optical gap 3.6 eV (direct absorption edge, at F and L points).", "Measured on CuGaO2 (delafossite): optical gap 3.6 eV (direct absorption edge)."], "ground_state": {"method": "r²SCAN", "program": "dft", "energy_above_hull_meV_per_atom": 0, "band_gap_eV": 1.31, "magnetic_order": "none"}, "notes_on_the_results": {"notes": ["Spin–orbit coupling doesn't change the gap in r²SCAN on this structure, and so is taken not to change HSE06's."]}, "run_times": {"this_property": ["HSE06 single point with band energies, 2 runs (8 atoms, 243 k-points): 14 s (bands at 4 k-points) and 19 s (bands at 1 k-point) on 16 vCPUs (AMD EPYC).", "r²SCAN+SOC single point with band energies (8 atoms, 128 k-points, with a search for the band edges over many further k-points): 6 s on 16 vCPUs (Intel Xeon).", "Together these used 10 vCPU-minutes.", "Of these, the runs added for a study of the band edges with spin–orbit coupling (methods run: r²SCAN+SOC) used 96 vCPU-seconds.", "A calculation may also rest on runs that weren't added for it."]}}